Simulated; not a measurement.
{"formula": "GeTeSe", "space_group": "C2/m", "property": "relaxed structure and formation energy", "method": {"name": "r²SCAN+rVV10", "program": "dft", "known_error": "On crystals of molecules or chains in our tests, it missed measured formation enthalpies by 0.07 eV per atom and volumes by 3% on average. Its competing phases and elements may have used any of our builds. Put on one zero, their energies agreed within 0.13 meV per atom in nine of ten, but about one magnetic run in fifty ended in another state."}, "notes": ["A learned potential took the relaxation's first steps, and DFT finished it. No distortion of lower symmetry was looked for, except any that an order of spins or orbitals brings, so the crystal may be unstable against one.", "The values with spin–orbit coupling rest on a further run, with no atom moved. All the others leave it out.", "The hull is built from a list of measured and predicted phases of these elements, in the same method. Most of those were relaxed by a learned potential and then loosely by DFT, which in a few left the potential's cell as it was.", "The states at the Fermi level are averaged over about 0.1 eV.", "The formation energy is relative to diamond Ge, trigonal Te and trigonal Se.", "Our list of phases has no other structure of this formula, so none was compared."], "caution": "Some of these results are doubtful; see the notes after them.", "values": {"formation_energy_eV_per_atom": -0.114, "energy_above_hull_meV_per_atom": 59, "cohesive_energy_eV_per_atom": 3.2, "band_gap_eV": 0.0, "states_at_fermi_level_per_eV_per_atom": 0.46, "unenhanced_sommerfeld_coefficient_mJ_per_K2_per_mol_of_atoms": 1.08, "density_g_per_cm3": 5.33, "volume_Å3_per_atom": 29.0, "magnetic_order": "none", "formation_energy_with_spin_orbit_eV_per_atom": -0.114, "band_gap_with_spin_orbit_eV": 0.0, "states_at_fermi_level_with_spin_orbit_per_eV_per_atom": 0.47, "dimensions_of_bonding": 1, "is_polar": false, "nearest_neighbours_Å": {"Ge–Se": 2.41, "Ge–Te": 2.62}, "neighbours": {"Ge": "2 Se at 2.41 Å and 2 Te at 2.62 Å [GeSe₂Te₂ tetrahedron, angles 100 to 115°]", "Te": "2 Ge at 2.62 Å (80° apart)", "Se": "2 Ge at 2.41 Å (100° apart)"}, "shortest_distances_of_other_pairs_Å": {"Ge–Ge": 3.35}, "lowest_mixture_of_other_formulas": [{"formula": "GeSe2", "space_group": "I-42d", "share_of_atoms": 0.5, "formation_energy_eV_per_atom": -0.301, "structure_is_from": "the Materials Project"}, {"formula": "GeTe", "space_group": "R-3m", "share_of_atoms": 0.333, "formation_energy_eV_per_atom": -0.069, "structure_is_from": "Alexandria"}, {"formula": "Te", "share_of_atoms": 0.167}], "energy_above_that_mixture_meV_per_atom": 59}, "measured": ["Measured on GeSeTe (β): density 5.2 g/cm³ (after shock compression).", "Measured on GeSeTe (α): density 5.6 g/cm³."], "structure": {"cell": {"a": 14.567, "b": 3.702, "c": 6.465, "beta": 93.72}, "sites": [["Ge", "4i", 0.1024, 0, 0.1345], ["Te", "4i", 0.0636, 0, 0.7324], ["Se", "4i", 0.3047, 0, 0.737]], "relaxed_in": "r²SCAN+rVV10", "before_relaxation": {"source": "a calculated one from the Alexandria database", "space_group": "C2/m", "cell": {"a": 15.282, "b": 3.648, "c": 6.597, "beta": 93.79}, "sites": [["Ge", "4i", 0.0992, 0, 0.1326], ["Te", "4i", 0.0615, 0, 0.722], ["Se", "4i", 0.3105, 0, 0.7316]]}}, "notes_on_the_results": {"notes": ["In a separate calculation of its elastic constants at 0 K, a strain lowered the structure's energy, so it came out mechanically unstable. These values are for it undistorted.", "Through its 2 Te and 2 Se, Ge shares an edge with 1 Ge, and corners with 2 Ge (Ge–Se–Ge 100°).", "The strongest bonds, judged by their lengths, form chains, and the shortest contact between those is Te–Te at 3.43 Å.", "No moments survive from a start with parallel spins."]}, "run_times": {"relaxation_and_ground_state": ["The learned potential PET-MAD, first guess at the structure, which DFT may not use (6 atoms): 9 s on 4 vCPUs (Intel Xeon).", "r²SCAN+rVV10 single point, 2 runs (6 atoms): 13 s (48 k-points, spin-polarised) and 13 s (200 k-points, light settings) on 4 vCPUs (AMD EPYC).", "r²SCAN+rVV10 single point (6 atoms, 200 k-points, spin-polarised, light settings): 8 s on 16 vCPUs (AMD EPYC).", "r²SCAN+rVV10 relaxation, 2 runs (6 atoms): 15 s (200 k-points, 10 steps) and 39 s (588 k-points, 9 steps) on 16 vCPUs (AMD EPYC).", "r²SCAN+rVV10 single point with band energies (6 atoms, 270 k-points, bands at 333 k-points): 10 s on 16 vCPUs (AMD EPYC).", "r²SCAN+rVV10 single point with density of states (6 atoms, 120 k-points, 960-point k-mesh for the density of states): 9 s on 16 vCPUs (AMD EPYC).", "r²SCAN+rVV10+SOC single point with density of states (6 atoms, 120 k-points, 960-point k-mesh for the density of states): 26 s on 16 vCPUs (AMD EPYC).", "Together these used 31 vCPU-minutes."]}}